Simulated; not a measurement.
{"material": "A free film of β (C2/m) Ga2O3 with (001) faces, 6 layers of cations thick, at its crystal's own lattice, bare", "series": ["A free film of Ga2O3, about 1.5 nm thick, at its crystal's own lattice, bare. What changes is the phase and its face.", "A free film of β (C2/m) Ga2O3 with (001) faces, at its crystal's own lattice, bare. What changes is the thickness.", "A free film of β (C2/m) Ga2O3 with (001) faces, 6 layers of cations thick, bare. What changes is the strain."], "method": "Plane-wave PAW DFT in VASP 6.6.1, with static nuclei and a 600 eV cutoff, on a neutral periodic film of Ga12O18 with 14 Å of vacuum and a dipole correction. It was cut from the crystal's r²SCAN+rVV10 structure (indexed on a cell of 12.246, 3.042 and 5.813 Å at 90.0°, 103.8° and 90.0°), with a face of 3.042 × 6.309 Å at 76.0°. Energies are on a 3×3 k-mesh that is shifted off Γ. Levels are on a 6×4 one with Γ, which can miss a band's edge, and so are HSE06's energies, as differences from r²SCAN+rVV10's. One-shot HSE06 is HSE06's energy and levels on r²SCAN+rVV10's orbitals, without self-consistency. There is no vibrational energy, substrate or electrode. The learned potential PET-MAD, with an electrostatic term of ours, relaxed 367 arrangements of a face on 2 cuts of the crystal, with the inside held, and then 34 whole films. It also relaxed 15 starts made from the forms that like films take at another thickness or strain, in a smaller cell or in a like compound. With steps from PET-MAD, r²SCAN+rVV10 relaxed 4 structures, and this is the lowest that keeps the phase. The others ended +0.64, +0.77 and +0.89 eV from it. No larger cell was searched, and no other phase unless this film or a like one fell into it. Every atom was free, with no symmetry. The other functionals' values are single points on that structure and on its crystal's. By our own marks, a film keeps its phase if at most a twentieth of its middle layers' bonds break, as few are new, and as vectors they lie within 0.35 Å of the crystal's on average. A bond that moves by over 1.2 Å counts as broken.", "known_errors": ["r²SCAN+rVV10's bare surface energies, as means over Wulff shapes, against 17 measured on oxides, nearly all by calorimetry on powders: 28% off on average (our mark is 25%), and 7 are too large in size; the changes between them are 79% off (mark 50%), and 37 of 49 go the right way. This missed our marks. The measurements disagree too: monoclinic ZrO2 has 3.45 J/m² by its heat of solution (Radha et al., 2009), and 1.93 by that of adsorbing water (Drazin and Castro, 2015).", "r²SCAN+rVV10's shifts of the outer atoms, against 18 from diffraction on TiO2, Al2O3, MgO and ZnO: 64% off on average (our mark is 40%), and 12 are too large in size; 16 of 18 have the right sign. This missed our marks.", "The crystals' ionisation energies in HSE06, one-shot or self-consistent, against 9 from photoemission on oxides and GaN: 7% off on average (our mark is 10%), and 3 are too large in size; the changes between them are 71% off (mark 50%), and 24 of 27 go the right way. This missed our marks.", "A search with twice the effort, from another seed, found a lower form, by over 0.02 J/m², in 0 of 40 bare films that keep their phase. The largest gain was 0.00 J/m², or 0% of their mean surface energy.", "The records give the forms so found, but a film with no such start may have missed as much.", "In PBEsol, Quantum ESPRESSO's energies for each area differ from VASP's by 1.1% on average, in 82 of our bare films.", "On average over the 11 of our bare Ga2O3 films that had both, one-shot HSE06 differs from self-consistent HSE06 by 0.3% in the energy for each area, +0.09 eV (+1.2%) in the ionisation energy and +0.02 eV (+0.5%) in the gap."], "thickness_at_the_crystal's_density_nm": 1.69, "r²SCAN+rVV10_phase": "Of the 28 bonds that its middle has as cut, it has broken 0, and it has made 0 new. As vectors they lie 0.07 Å from the crystal's. The coordination there is 4.9. So it keeps its phase.", "energies": {"about": "The film's energy over that of its crystal, for the area of its two faces, so it's their mean.", "surface_energy_J_per_m2": {"r²SCAN+rVV10": 1.593, "r²SCAN": 1.36, "PBEsol": 1.231, "LDA": 1.448, "one-shot HSE06": 1.168, "spread_as_percent_of_the_main_value": 27}, "the_compound's_usual_phase": "β (C2/m)", "the_film's_energy_over_that_phase's_crystal_meV_per_cation": {"r²SCAN+rVV10": 308.7, "r²SCAN": 263.4, "PBEsol": 238.6, "LDA": 280.5, "one-shot HSE06": 226.4}}, "r²SCAN+rVV10_stress": {"about": "The film's stress beyond its crystal's, as the mean of its two faces. It's positive where a face would shrink, and x is along the cell's first axis.", "surface_stress_N_per_m": {"xx": -3.29, "yy": 3.15, "xy": 0.0}}, "levels_eV": {"the_top's_vacuum_over_the_bottom's": {"r²SCAN+rVV10": 0.0, "r²SCAN": 0.0, "PBEsol": 0.0, "LDA": 0.0}, "about_the_edges": "Against the vacuum beside each face. The film's own edges are its last filled and first empty levels, wherever in the film they lie. The crystal's edges are those of the bulk, placed by the mean potential at the middle layers' cations, so they leave out surface states and confinement.", "the_film's_own_edges": {"r²SCAN+rVV10": {"top": {"ionisation_energy": 7.1, "electron_affinity": 5.45}, "bottom": {"ionisation_energy": 7.1, "electron_affinity": 5.45}, "gap": 1.65}, "one-shot HSE06": {"top": {"ionisation_energy": 7.97, "electron_affinity": 5.14}, "bottom": {"ionisation_energy": 7.97, "electron_affinity": 5.14}, "gap": 2.83}}, "the_crystal's_edges": {"r²SCAN+rVV10": {"top": {"ionisation_energy": 8.47, "electron_affinity": 5.53}, "bottom": {"ionisation_energy": 8.47, "electron_affinity": 5.53}, "gap": 2.94}, "one-shot HSE06": {"top": {"ionisation_energy": 9.32, "electron_affinity": 5.2}, "bottom": {"ionisation_energy": 9.32, "electron_affinity": 5.2}, "gap": 4.12}}}, "r²SCAN+rVV10_structure": {"about": "Coordinations are Hoppe's effective ones, with their weighted bond lengths. An anion's charge is Bader's, with its hydrogens'. A face's anions are those down to 1.2 Å under its outer layer of cations.", "space_group_within_0.05_A": "C2/m", "its_cut_leaves_two_like_faces": true, "the_crystal": {"coordination": 4.9, "bond_A": 1.931, "bader_charge_e": 1.95, "anions": ["4 O on 3 cations at 1.89 Å, -1.30 e", "2 O on 4 cations at 2.01 Å, -1.31 e"]}, "layers_of_cations_from_the_top": {"coordination": [3.9, 4.8, 4.9, 4.9, 4.8, 3.9], "bond_A": [1.868, 1.913, 1.929, 1.929, 1.913, 1.868], "bader_charge_e": [1.9, 1.96, 1.95, 1.95, 1.96, 1.9]}, "spacings_between_them_A": [2.946, 2.673, 2.924, 2.674, 2.946], "their_changes_from_the_crystal's_percent": [0.5, -1.5, -0.3, -1.5, 0.5], "each_face's_anions_and_any_foreign_ones_inside": {"top": ["1 O on 2 cations at 1.80 Å, -1.20 e", "2 O on 3 cations at 1.88 Å, -1.30 e"], "bottom": ["1 O on 2 cations at 1.80 Å, -1.20 e", "2 O on 3 cations at 1.88 Å, -1.30 e"]}, "cell_A": [[3.042, 0.0, 0.0], [1.521, 6.123, 0.0], [0.0, 0.0, 30.0]], "fractional_positions": {"O": "0.9716 0.0576 0.7668; 0.6879 0.6241 0.7462; 0.3520 0.2961 0.7016; 0.0648 0.8700 0.6723; 0.7351 0.5296 0.6362; 0.4319 0.1360 0.6054; 0.0968 0.8061 0.5830; 0.7907 0.4182 0.5481; 0.4756 0.0484 0.5194; 0.1673 0.6651 0.4807; 0.8522 0.2954 0.4519; 0.5461 0.9074 0.4170; 0.2111 0.5774 0.3946; 0.9079 0.1836 0.3638; 0.5784 0.8430 0.3277; 0.2917 0.4169 0.2984; 0.9558 0.0888 0.2538; 0.6728 0.6553 0.2332", "Ga": "0.8446 0.3110 0.7370; 0.0966 0.8065 0.7351; 0.3133 0.3732 0.6430; 0.5793 0.8411 0.6327; 0.9481 0.1033 0.5576; 0.2068 0.5860 0.5399; 0.4361 0.1276 0.4602; 0.6946 0.6103 0.4424; 0.0638 0.8721 0.3673; 0.3297 0.3400 0.3570; 0.5470 0.9064 0.2649; 0.7991 0.4019 0.2630"}}, "notes_on_the_results": {"doubts": ["It lies on another cut of the crystal than the one that breaks the fewest bonds, on which it ended higher or left its phase. Like films may lie on either cut, and a difference between them can be mainly due to that."]}, "run_times": ["a crystal's r²SCAN+rVV10 relaxation in VASP, with steps from PET-MAD (10 atoms): 616 s on 16 vCPUs (AMD EPYC).", "a search of the faces with the learned potential PET-MAD, 3 runs (30 atoms): 89 to 187 s each on 16 vCPUs (AMD EPYC).", "a film's r²SCAN+rVV10 relaxation in VASP, with steps from PET-MAD, 4 runs (30 atoms): 316 to 774 s each on 16 vCPUs (AMD EPYC, Intel Xeon).", "relaxations with the learned potential PET-MAD, 3 runs (30 atoms): 16 to 31 s each on 8 vCPUs (AMD EPYC, Intel Xeon).", "a film's single points in VASP, in r²SCAN+rVV10, r²SCAN, PBEsol and the LDA, with Bader's charges by critic2 (30 atoms): 1,220 s on 16 vCPUs (Intel Xeon).", "a film's one-shot HSE06 single point in VASP, after one in r²SCAN+rVV10 (30 atoms): 635 s on 16 vCPUs (AMD EPYC).", "a crystal's single points in VASP, in r²SCAN+rVV10, r²SCAN, PBEsol and the LDA, with Bader's charges by critic2 (10 atoms): 252 s on 8 vCPUs (AMD EPYC).", "a crystal's one-shot HSE06 single point in VASP, after one in r²SCAN+rVV10, 2 runs (10 atoms): 401 to 464 s each on 16 vCPUs (AMD EPYC).", "a crystal's single points in VASP, in r²SCAN+rVV10, r²SCAN, PBEsol and the LDA, with Bader's charges by critic2 (10 atoms): 281 s on 16 vCPUs (Intel Xeon)."]}